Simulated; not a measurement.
{"formula": "C4H12Br4CuN2", "space_group": "C2/c", "property": "band gap and magnetic moments under pressure", "method": {"name": "r²SCAN+rVV10, from cells of slightly less and more volume with the shape and atoms relaxed, at 0 K", "program": "dft", "known_error": "In our tests of r²SCAN on nine mostly stiff crystals without moments, the gap's dE/d ln V was on average 1.0 eV from the measured one and its dE/dP 7 meV per GPa, though a soft crystal's error per GPa can be many times that, and those tests say nothing of a magnet's slopes."}, "notes": ["Its molecules, chains or layers are only weakly bound to one another, so the modulus, and any slope per GPa, is rough.", "The remaining notes are on the crystal's structure and ground state.", "r²SCAN binds monovalent Cu in halides too weakly against divalent Cu and the metal, by 0.3 to 0.5 eV for each Cu atom in our tests against measurement. So it makes the real CuCl, CuBr and CuI unstable, and halides with less Cu too stable.", "Without a U, the gap in r²SCAN+rVV10 of a compound with moments on an open d shell can be several times too narrow.", "r²SCAN+rVV10 can choose the wrong magnetic order, or give one to a crystal that really has none."], "caution": "Some of these results are doubtful; see the notes after them.", "values": {"gap_slope_with_pressure_meV_per_GPa": -14.0, "gap_slope_with_log_volume_eV": 0.22, "least_direct_gap_slope_with_log_volume_eV": 0.23, "log_moment_slope_with_log_volume": null, "hydrostatic_bulk_modulus_GPa": 16.0}, "structure": {"cell": {"a": 15.113, "b": 5.719, "c": 13.257, "beta": 94.15}, "sites": [["N", "8f", 0.3278, 0.1407, 0.0468], ["H", "8f", 0.1063, 0.2088, 0.0716], ["H", "8f", 0.1285, 0.4966, -0.0563], ["H", "8f", 0.1485, 0.2288, 0.9039], ["H", "8f", 0.2409, 0.0089, 0.151], ["H", "8f", 0.217, 0.0788, 0.5235], ["H", "8f", 0.1908, 0.5876, 0.61], ["Cu", "4e", 0, -0.0772, 0.25], ["C", "8f", 0.2374, 0.0671, 0.0727], ["C", "8f", 0.173, 0.268, 0.0589], ["Br", "8f", 0.0427, 0.2543, 0.6001], ["Br", "8f", 0.1341, 0.12, 0.313]], "relaxed_in": "r²SCAN+rVV10", "starting_structure": "a measured one from the Crystallography Open Database"}, "ground_state": {"method": "r²SCAN+rVV10", "program": "dft", "energy_above_hull_meV_per_atom": 109, "band_gap_eV": 0.72, "magnetic_order": "antiferromagnetic"}, "notes_on_the_results": {"notes": ["With 2% less and more volume (steps of 0.02 in ln V), and the shape and atoms relaxed, in the same magnetic order, the pressure changes by +0.35 and −0.29 GPa, which is a bulk modulus of 16.0 GPa. Each 1% of volume changes a by 0.05%, b by 0.56% and c by 0.38%, and the angles too.", "The r²SCAN+rVV10 gap changes by −2 meV when squeezed and by +7 meV when stretched, so dE/d ln V is 0.22 eV and dE/dP is −14.0 meV per GPa. The two sides differ, so that slope is rough.", "The gap stays direct, so the least direct gap has nearly the same slope.", "The moments are too weak for a slope, at 0.046 μB per atom. From the squeezed cell to the stretched one, the integral of the spin density's size is 0.046, 0.046 and 0.047 μB per atom.", "A slope of under 1 eV in the volume is within the method's error, so even its sign is unsure.", "The remaining notes are on the crystal's structure and ground state.", "The crystal's relaxation moved far from the starting structure.", "Its volume ends 18% smaller and its cell's a ends 41% longer than in the measured structure from which it began. The calculation leaves out thermal and zero-point expansion."]}, "run_times": {"this_property": ["r²SCAN+rVV10 relaxation in a fixed cell, 9 runs (46 atoms, 80 k-points, spin-polarised): from 1.7 min (3 steps) to 3.3 min (6 steps) on 16 vCPUs, summing to 20 min.", "r²SCAN+rVV10 single point with band energies, 3 runs (46 atoms, 80 k-points, bands at 23 k-points, spin-polarised): 55 to 65 s each on 16 vCPUs (Intel Xeon), summing to 3.1 min.", "Together these used 6.2 vCPU-hours."]}}